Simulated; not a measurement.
{"formula": "Au3Ga2Bi2", "space_group": "C2/m", "property": "relaxed structure and formation energy", "method": {"name": "r²SCAN", "program": "dft", "known_error": "On compounds other than oxides and halides in our tests, it missed measured formation enthalpies by 0.06 eV per atom and volumes by 1.6% on average. Its competing phases and elements may have used any of our builds. Put on one zero, their energies agreed within 0.13 meV per atom in nine of ten, but about one magnetic run in fifty ended in another state."}, "notes": ["A learned potential took the relaxation's first steps, and DFT finished it. No distortion of lower symmetry was looked for, except any that an order of spins or orbitals brings, so the crystal may be unstable against one.", "The values with spin–orbit coupling rest on a further run, with no atom moved. All the others leave it out.", "The hull is built from a list of measured and predicted phases of these elements, in the same method. Most of those were relaxed by a learned potential and then loosely by DFT, which in a few left the potential's cell as it was.", "In our tests the cohesive energies of 22 transition metals missed by 0.4 eV per atom on average, and a compound carries its elements' errors in proportion.", "Without spin–orbit coupling, which lowers free atoms of Tl, Pb, Bi and Po, the cohesive energy is too high.", "The states at the Fermi level are averaged over about 0.1 eV.", "A label such as Au1 counts that element's sites, in the structure's order.", "The formation energy is relative to fcc Au, α-Ga and rhombohedral Bi.", "Our list of phases has no other structure of this formula, so none was compared."], "values": {"formation_energy_eV_per_atom": -0.075, "energy_above_hull_meV_per_atom": 59, "cohesive_energy_eV_per_atom": 3.0, "band_gap_eV": 0.0, "states_at_fermi_level_per_eV_per_atom": 0.25, "unenhanced_sommerfeld_coefficient_mJ_per_K2_per_mol_of_atoms": 0.58, "density_g_per_cm3": 11.28, "volume_Å3_per_atom": 24.15, "magnetic_order": "none", "formation_energy_with_spin_orbit_eV_per_atom": -0.075, "band_gap_with_spin_orbit_eV": 0.0, "states_at_fermi_level_with_spin_orbit_per_eV_per_atom": 0.26, "dimensions_of_bonding": 3, "is_polar": false, "nearest_neighbours_Å": {"Au–Ga": 2.63, "Au–Bi": 2.85}, "neighbours": {"Au1": "4 Ga at 2.63 Å, 2 Au at 2.83 Å and 2 Bi at 3.19 Å", "Au2": "3 Ga (2 at 2.64 and 1 at 2.66 Å), 1 Au at 2.83 Å and 3 Bi (2 at 2.85 and 1 at 2.98 Å)", "Ga": "5 Au (2 at 2.63, 2 at 2.64 and 1 at 2.66 Å), 3 Ga (1 at 3.03 and 2 at 3.33 Å) and 1 Bi at 3.32 Å", "Bi": "4 Au (2 at 2.85, 1 at 2.98 and 1 at 3.19 Å) and 1 Ga at 3.32 Å"}, "shortest_distances_of_other_pairs_Å": {"Bi–Bi": 3.57}, "lowest_mixture_of_other_formulas": [{"formula": "Au3Ga2", "space_group": "Pnma", "share_of_atoms": 0.714, "formation_energy_eV_per_atom": -0.187, "structure_is_from": "Alexandria"}, {"formula": "Bi", "share_of_atoms": 0.286}], "energy_above_that_mixture_meV_per_atom": 59}, "structure": {"cell": {"a": 10.587, "b": 4.311, "c": 7.409, "beta": 90.14}, "sites": [["Au", "2a", 0, 0, 0], ["Au", "4i", 0.2124, 0, 0.7688], ["Ga", "4i", 0.3628, 0, 0.0571], ["Bi", "4i", 0.1452, 0, 0.3785]], "relaxed_in": "r²SCAN", "before_relaxation": {"source": "a calculated one from the Alexandria database", "space_group": "C2/m", "cell": {"a": 10.523, "b": 4.393, "c": 7.509, "beta": 91.13}, "sites": [["Au", "2a", 0, 0, 0], ["Au", "4i", 0.2102, 0, 0.7626], ["Ga", "4i", 0.3615, 0, 0.0605], ["Bi", "4i", 0.1423, 0, 0.3739]]}}, "notes_on_the_results": {"notes": ["No lower state came from starting with parallel spins."]}, "run_times": {"relaxation_and_ground_state": ["The learned potential PET-MAD, first guess at the structure, which DFT may not use (7 atoms): 12 s on 4 vCPUs (Intel Xeon).", "r²SCAN single point, 4 runs (7 atoms): from 12 s (225 k-points, light settings) to 19 s (225 k-points, spin-polarised, light settings) on 4 vCPUs (Intel Xeon), summing to 61 s.", "r²SCAN single point (7 atoms, 540 k-points): 6 s on 16 vCPUs (AMD EPYC).", "r²SCAN relaxation (7 atoms, 240 k-points, 6 steps): 13 s on 16 vCPUs (AMD EPYC).", "r²SCAN single point with band energies (7 atoms, 288 k-points, bands at 377 k-points): 11 s on 16 vCPUs (AMD EPYC).", "r²SCAN single point with density of states (7 atoms, 108 k-points, 864-point k-mesh for the density of states): 12 s on 16 vCPUs (AMD EPYC).", "r²SCAN+SOC single point with density of states (7 atoms, 108 k-points, 864-point k-mesh for the density of states): 29 s on 16 vCPUs (AMD EPYC).", "Together these used 24 vCPU-minutes."]}}